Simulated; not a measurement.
{"formula": "KSb4O6I", "space_group": "P6/mmm", "property": "Bader charges", "method": {"name": "r²SCAN, with Bader's analysis of the density", "program": "our DFT code", "known_error": "In our tests on over 100 crystals, our DFT code's and VASP's mean charges of an element differed by 0.01 e in the median, and by about 0.3 e at most, in perchlorates, where our DFT code's match a calculation with all the electrons."}, "notes": ["A Bader charge is not an oxidation state: in a salt it's usually smaller, and in an alloy it also counts how the atoms share the space.", "Our own script averages the atoms' charges, and gives any maximum of the density on a bond between two like atoms of a non-metal or metalloid to those atoms.", "The values leave out spin–orbit coupling.", "The remaining notes are on the crystal's structure and ground state.", "The gap in r²SCAN is typically 20 to 30% too narrow, by our tests.", "With spin–orbit coupling a gap in r²SCAN is usually too narrow, so it needn't be nearer the real one than the gap without."], "values": {"mean_charges_e": {"K": 0.92, "Sb": 1.83, "O": -1.26, "I": -0.69}, "mean_basin_volumes_Å3": {"K": 24.6, "Sb": 22.3, "O": 18.8, "I": 49.8}}, "structure": {"cell": {"a": 5.771, "c": 9.588}, "sites": [["K", "1a", 0, 0, 0], ["Sb", "4h", "1/3", "2/3", 0.2836], ["O", "6i", 0.5, 0, 0.1732], ["I", "1b", 0, 0, 0.5]], "relaxed_in": "r²SCAN", "starting_structure": "a calculated one from the Alexandria database"}, "ground_state": {"method": "r²SCAN", "program": "our DFT code", "energy_above_hull_meV_per_atom": 45, "magnetic_order": "none"}, "run_times": {"this_property": ["Our DFT code, r²SCAN single point with Bader charges (12 atoms, 196 k-points): 24 s on 4 vCPUs (Intel Xeon)."]}}